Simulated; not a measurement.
{"formula": "SrPaCl6", "space_group": "R-3", "property": "band gap", "method": {"name": "HSE06, without phonons or spin–orbit coupling", "program": "dft", "known_error": "We have no test on such magnets, and in our tests on four magnetic dioxides of actinides HSE06 missed the measured gap by 0.3 eV on average."}, "notes": ["Spin–orbit coupling, which is left out, splits a partly filled f shell, and may change this gap markedly.", "Coordinates of k are in the reciprocal axes of the conventional cell.", "The remaining notes are on the crystal's structure and ground state.", "Few compounds of Pa have been made, so a missing competing phase is likelier than usual.", "A partly filled 5f shell has several states in r²SCAN, and a calculation can end in one that is up to 0.1 eV per atom above the lowest, with another gap and another ranking of the magnetic orders.", "r²SCAN puts the filled 5f levels of protactinium too high and the empty ones too low, so the real gap may be much wider than r²SCAN's, as it was by 1.5 to 2 eV in our tests of three dioxides.", "r²SCAN+rVV10 can choose the wrong magnetic order, or give one to a crystal that really has none."], "caution": "The crystal's structure or ground state is in some doubt; see the notes after the results.", "structure": {"cell": {"a": 6.671, "c": 19.072}, "sites": [["Sr", "3a", 0, 0, 0], ["Pa", "3b", 0, 0, 0.5], ["Cl", "18f", -0.0242, 0.3119, 0.5802]], "relaxed_in": "r²SCAN+rVV10", "starting_structure": "a calculated one from the Alexandria database"}, "values": {"band_gap_eV": 3.38, "gap_type": "direct", "valence_top_at": "zone-boundary point k = (0.5, 0, 0.5)", "conduction_bottom_at": "zone-boundary point k = (0.5, 0, 0.5)", "least_direct_gap_eV": 3.38, "band_gap_with_spin_orbit_eV": null}, "ground_state": {"method": "r²SCAN+rVV10", "program": "dft", "energy_above_hull_meV_per_atom": 40, "band_gap_eV": 1.28, "band_gap_with_spin_orbit_eV": 1.06, "magnetic_order": "ferromagnetic", "kind_of_order_is_decided_in_this_method": false}, "notes_on_the_results": {"notes": ["Both edges belong to the majority spin.", "The valence bands are as high at Γ, to within 0.01 eV.", "HSE06 with spin–orbit coupling isn't set up here for magnets. The change that the coupling makes in r²SCAN+rVV10 would leave a gap of 3.16 eV, but what it does to this partly filled shell there needn't hold in HSE06.", "The remaining notes are on the crystal's structure and ground state.", "The ground state's moments on protactinium are the spins alone, without the orbital moments that spin–orbit coupling brings. The real moments on protactinium, and their order, may be quite different, or they may vanish.", "The magnetic order is undecided, since the lowest states are too close to rank with confidence."]}, "run_times": {"this_property": ["HSE06 single point with band energies, 2 runs (8 atoms, 3×3×3 k-mesh, bands at 3 k-points, spin-polarised): 64 s to 1.8 min each on 16 vCPUs (AMD EPYC).", "PBEsol+U single point, 2 runs (8 atoms, 16 k-points, spin-polarised): 6 to 8 s each on 4 vCPUs (Intel Xeon 6975P-C).", "PBEsol+U search for the lowest filling of the orbitals (8 atoms, 16 k-points, spin-polarised, light settings): 55 s on 4 vCPUs (Intel Xeon Platinum 8259CL).", "Together these used 50 vCPU-minutes."]}}